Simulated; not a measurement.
{"step": "Co(tmeda)Cl2* → Co(CH3N(CH2)CH2CH2N(CH3)CH3)Cl2* + H*", "covered_by": "H*, 16 in the cell, or 10.2 a nm²", "abbreviations": {"tmeda": "tetramethylethylenediamine, C6H16N2"}, "face": "CoSi(100)", "about": "Part of a network of reactions for the thermal atomic layer deposition of CoSi on itself. The slab was cut from the crystal at rev-vdW-DF2's lattice (a = 4.419 Å), and is 7.5 Å thick, with its lowest 50% of atoms held and Co and Si outermost. In rev-vdW-DF2 it had the lowest surface energy, by only 1 to 3%, of 29 endings of 6 low-index faces that aren't polar, each in its smallest cell, at chemical potentials midway between those of the film's equilibria with its two neighbouring solids. In rev-vdW-DF2's tests of this slab with Cl, CO and an adatom, a finer k-mesh than the energies' moved an energy of adsorption by up to 0.008 eV (0.5%), a wider cell (where the site was the same) by 0.005 eV (0.3%), and more held layers by 0.01 eV (0.7%), where the percentages are of those energies' mean size. The clean slab has no moment in rev-vdW-DF2, but r²SCAN+rVV10 has a magnetic state that is 20 meV an atom lower, which isn't used.", "method": "Plane-wave PAW DFT in our DFT code. rev-vdW-DF2 made the structures and vibrations, from starts that learned potentials proposed, and r²SCAN+rVV10, optB88-vdW and RPBE are single points on those structures. optB88-vdW is close kin to rev-vdW-DF2, so their agreement shows little. RPBE has no dispersion, so it binds large fragments too weakly, to the slab and to each other. A star marks what is adsorbed. Energies are electronic, with no zero-point energy unless they say so. PET-MAD ran with D3 dispersion. The slab is Co64Si64, with its lowest 64 atoms held, in a cell of 1.56 nm² by 27.5 Å, with a dipole correction. Its k-mesh is 2×2 shifted for structures and 2×2 shifted for energies, which are extrapolated from a Gaussian smearing of 0.2 eV. Each energy had a search for lower electronic states. rev-vdW-DF2's also tested for a magnet, and the other methods have spin only where it found one. In a bond or a structure the slab's atoms are marked (s) and the layer's (l), and z is from the slab's highest atom under the layer alone. Atoms count as bonded within 1.22 times the sum of their covalent radii plus 0.1 Å, and hollows of different stacking aren't told apart. Wavenumbers are with the slab held still, so by the reduced mass the stretch of a bond to one of its atoms is too low, by up to about half where that atom is much the lighter. The layer is held still too, so the stretch of a heavy atom's bond to one of its light atoms can be several times too low. The layer's copies are spectators, and whatever the equation names is added to them. Every structure has that same count, which stay whole on the slab but are arranged anew, and its energy is taken against the layer alone, as its own search arranged it, which needn't be the lowest way. What is added can squeeze the spectators into the rest of a small cell, which can cost more than on a wide face at this coverage. Only a metal atom that is added, bare or in a complex, may bond to spectators, and not if one of its ligands is their like. Any other bond to one counts as another species, and so as another step. Whether such a layer would form, or last at a process's temperature, isn't tested here. Each reactant and product is at its lowest found, in a cell of its own with the whole layer. But Co(tmeda)Cl2* was sought by landing the free molecule, so a lower form may lie behind a barrier. A path may pass through such a form, and the values still count from the given one.", "the_layer_alone_in_rev-vdW-DF2": {"copies_by_their_bonds": {"H to 1 Co": 8, "H to 1 Co and 1 Si": 8}}, "search": "The learned potential PET-MAD began 18 scans and 40 guesses with the bonds half made, tried tops in 96 further arrangements of the spectators, and refined the lowest. A further search put DFT's top on the clean face among the spectators. DFT tried only the lowest few paths, and a lower one may exist. Moves between sites, of the spectators too, are taken to be faster than the step.", "known_errors": ["Against 15 barriers of small molecules on Ru, Rh, Ir and NiAl, derived from measurements (three are those of functionals that match molecular beams, one of them RPBE), the mean absolute error was 0.41 eV (46% of the mean size) in rev-vdW-DF2, 0.50 (55%) in r²SCAN+rVV10, 0.35 (39%) in optB88-vdW and 0.16 (18%) in RPBE. On average rev-vdW-DF2 put the 7 from the gas 0.56 eV (77%) too low, the 5 splittings on the surface 0.29 eV (31%) too low and the 3 recombinations 0.28 eV (22%) too high. In rev-vdW-DF2, 29 differences between them of over 0.2 eV (0.87 on average) were 58% off, and 86% had the right sign. So rev-vdW-DF2 missed our pass mark (0.2 eV and 25%, with differences under 50% off and 85% right in sign). RPBE met it. Trends between faces are barely tested. No measured case had a halogen, a precursor or a large ligand, or was on Mo or a silicide.", "In all 26 whole reactions that were checked against tabulated enthalpies (of metal halides, carbonyls and RuO₄), all four methods put the way from the gaseous precursor to the film too far uphill, by a mean 1.6 to 1.9 eV a molecule (47% to 57% of the mean size). Their spread doesn't show this error, and how it's shared among the steps is unknown.", "That check is of clean faces. Among spectators only two values were checked, water's binding among O on Ru and CO's barrier to burning among O on Rh (with 0.44 of a layer, against the measured 0.5), and the mean absolute error was 0.18 eV (20% of the mean size) in rev-vdW-DF2, 0.33 (37%) in r²SCAN+rVV10, 0.18 (21%) in optB88-vdW and 0.27 (30%) in RPBE. These are too few for a pass.", "A lower arrangement may exist. A fragment that is no step's reactant has seldom had such a start.", "Of 161 random states and tops on covered faces, a search twice as long from another seed found one lower by over 0.1 eV for 29 (18%), by 1.12 eV at most, and only a higher one for 25. It found one for 1 of the 2 that had none.", "In 14 random cases with no spin in the narrower cells, VASP's r²SCAN+rVV10 gave the saddles' heights over their two ends within 0.008 eV of this program's on average (1.0% of their mean size), and 0.04 eV at worst."], "outcome": "The top is a saddle that was converged on DFT's forces, with a negative curvature along its mode. DFT relaxations from its two sides gave the structures before and after it. Those could stop at 0.05 eV/Å, so either may be a shelf and no true minimum.", "top_above_the_reactants_eV": {"covered": {"rev-vdW-DF2": 1.83, "r²SCAN+rVV10": 1.79, "optB88-vdW": 1.85, "RPBE": 1.69, "range": "0.16 eV, 9% of their mean size (0.06 eV without RPBE)"}, "clean": {"rev-vdW-DF2": 1.22, "r²SCAN+rVV10": 1.28, "optB88-vdW": 1.27, "RPBE": 1.11}}, "top_above_the_free_molecule_eV": {"covered": {"rev-vdW-DF2": 0.34, "r²SCAN+rVV10": 0.99, "optB88-vdW": 0.49, "RPBE": 3.15, "range": "2.81 eV, 226% of their mean size (0.65 eV without RPBE)", "signs": "agree"}, "clean": {"rev-vdW-DF2": -2.5, "r²SCAN+rVV10": -1.9, "optB88-vdW": -2.39, "RPBE": -0.03}}, "rise_of_the_top_from_the_clean_face_eV": {"rev-vdW-DF2": 2.84, "r²SCAN+rVV10": 2.88, "optB88-vdW": 2.88, "RPBE": 3.18, "range": "0.34 eV, 12% of their mean size (0.04 eV without RPBE)", "signs": "agree"}, "entrance": "PET-MAD pressed the molecule through the layer onto the slab and lifted it off in several ways, and DFT relaxed only the highest point of the lowest one or two, with the height of its centre held and springs that keep its bonds from stretching far, which can raise it. A point whose layer then moved by over 0.8 Å is passed over, so the easiest way in may be lower. It lay 3.0 Å from the slab, and at 0.11 eV against the free molecule in rev-vdW-DF2. It was still 1.3 Å above the layer there, so that energy probably comes from bending the molecule or rearranging the layer, which weren't told apart. It may be a real cost of getting ready to bind, or may be the search's. In rev-vdW-DF2 it takes 0.6 eV/Å to hold it there, so it's on a steep slope, and the top lies elsewhere. The layer moved by up to 0.4 Å in that relaxation, so a point further in may lie higher.", "rates": {"about": "By transition-state theory, at kT/h over the highest in free energy of the top and the two sides, with no tunnelling, diffusion or count of equivalent paths. Where two fragments meet, a constant is per site, and is to be multiplied by both coverages. The adsorbate's atoms vibrate harmonically on a rigid slab, with imaginary modes and those under 50 cm⁻¹ raised to that, which understates the entropy of what is loosely bound. They leave out the layer's own vibrations and the entropy of its arrangements. The products apart have no energy here, so no rise to them is counted.", "°C": [200, 300, 400], "forward": {"rev-vdW-DF2_zero_point_change_to_the_top_eV": -0.16, "rev-vdW-DF2_prefactor_over_the_top_at_300_°C_per_s": "9.4e+12", "log10_rate_constant_per_s": {"rev-vdW-DF2": [-4.9, -1.7, 0.5], "r²SCAN+rVV10": [-4.5, -1.4, 0.8], "optB88-vdW": [-5.1, -1.9, 0.4], "RPBE": [-3.4, -0.5, 1.6], "range": [1.7, 1.4, 1.2], "range_without_RPBE": [0.6, 0.5, 0.4]}}, "from_the_gas": {"about": "Of an ideal gas that is trapped at every collision, and then either leaves or takes this step, on 15 sites a nm². It assumes a free way to where the path begins, which may be a ready hole in the layer, so the real chance may be orders of magnitude lower.", "collisions_per_site_and_s_at_10_Pa": [5100.0, 4700.0, 4300.0], "log10_chance_per_collision_if_the_way_in_is_free": {"rev-vdW-DF2": [-11.3, -10.6, -10.2], "r²SCAN+rVV10": [-18.1, -16.3, -15.0], "optB88-vdW": [-12.9, -12.0, -11.3], "RPBE": [-41.2, -35.4, -31.2], "range": [29.9, 24.8, 21.0], "range_without_RPBE": [6.8, 5.7, 4.8]}}}, "in_rev-vdW-DF2": {"apart": {"Co(tmeda)Cl2*": "Co to 2 Co and 2 Si; N to 1 Co; Cl to 1 Co (×2)", "H*": "H to 1 Co"}, "along_the_path": {"before": {"eV_against_the_top_on_the_structures_mesh": -0.56, "parting_C7–H9_Å": 1.12, "bonded": "Co to 1 Si; Cl to 1 Co (×2)"}, "top": {"eV_against_the_top_on_the_structures_mesh": 0.0, "parting_C7–H9_Å": 1.59, "bonded": "Co to 1 Si; C to 1 Co; H to 1 Co; Cl to 1 Co (×2)"}, "after": {"eV_against_the_top_on_the_structures_mesh": -0.21, "parting_C7–H9_Å": 2.25, "bonded": "Co to 1 Si; C to 1 Co; H to 1 Co and 1 Si; Cl to 1 Co (×2)"}}, "at_the_top": {"bonds_to_the_slab_Å": {"Co1–Si(s)": [2.43], "C7–Co(s)": [2.09], "H9–Co(s)": [1.49], "Cl26–Co(s)": [2.45], "Cl27–Co(s)": [2.3]}, "own_bonds_Å": {"Co1–N6": 2.08, "C2–N6": 1.49, "N6–C7": 1.5, "N6–C11": 1.5, "C11–C14": 1.51, "Co1–N17": 2.04, "C14–N17": 1.48, "N17–C18": 1.48, "N17–C22": 1.49, "Co1–Cl26": 2.26, "Co1–Cl27": 2.21}, "bader_charge_e": -0.39, "bader_charges_e": {"Co1": 0.64, "C2": 0.28, "N6": -0.89, "C7": 0.11, "C11": 0.28, "C14": 0.3, "N17": -0.93, "C18": 0.27, "C22": 0.27, "Cl26": -0.53, "Cl27": -0.5}, "work_function_eV": {"the_layer_alone": 4.95, "with_it": 3.45}, "wavenumbers_cm-1": "757i 57 66 70 109 111 138 157 163 179 192 202 209 223 240 249 262 276 285 300 308 317 333 367 394 439 448 476 502 564 628 753 773 830 897 913 959 984 991 1042 1063 1078 1104 1114 1150 1166 1193 1224 1235 1252 1272 1336 1365 1378 1391 1410 1413 1421 1429 1436 1437 1441 1447 1453 1468 2031 2885 2890 2904 2909 2925 2951 2972 3002 3002 3007 3018 3025 3061 3062 3064", "to_the_nearest_spectators_Å": ["H21–H(l) 2.09", "H21–H(l) 2.19", "H10–H(l) 2.50"], "structure_Å": "Co1 0.00 0.00 2.44; C2 1.00 2.33 4.01; H3 0.86 3.36 4.38; H4 1.96 2.25 3.50; H5 1.00 1.63 4.86; N6 -0.10 1.98 3.06; C7 0.04 2.97 1.93; H8 -0.14 3.98 2.33; H9 -1.42 2.79 1.34; H10 1.09 2.91 1.63; C11 -1.41 2.20 3.77; H12 -1.81 3.19 3.52; H13 -1.22 2.19 4.85; C14 -2.40 1.12 3.41; H15 -2.78 1.23 2.38; H16 -3.27 1.17 4.09; N17 -1.75 -0.21 3.49; C18 -2.77 -1.25 3.24; H19 -3.53 -1.20 4.04; H20 -2.30 -2.24 3.23; H21 -3.26 -1.06 2.28; C22 -1.19 -0.48 4.84; H23 -1.98 -0.35 5.61; H24 -0.84 -1.52 4.86; H25 -0.35 0.17 5.08; Cl26 -0.01 -2.23 2.11; Cl27 2.20 0.01 2.22; Si(s) 0.18 0.58 0.09; Co(s) -0.74 2.72 0.01; Co(s) -0.80 -3.39 0.10; Co(s) 2.44 -0.41 -0.02; H(l) -4.67 0.01 1.17; H(l) -2.32 -0.33 0.45; H(l) 2.71 4.74 1.14"}}, "notes": ["The two faces' tops are bound in unlike ways, so their difference includes a change of path.", "In RPBE the reactant lies above the free molecule at this structure, so barriers and rates from that state mean little there."], "notes_on_the_results": {"doubts": ["Co(tmeda)Cl2* on the clean face has a moment, but r²SCAN+rVV10 would make the whole slab a magnet. So that method ran without spin, and its energy includes rev-vdW-DF2's change with spin, of -0.00 eV."]}, "run_times": ["a search for a fragment's layers with the learned potential PET-MAD (165 atoms): 6,448 s on 16 vCPUs (Intel Xeon).", "anneals by molecular dynamics, and relaxations with a learned potential, and not DFT (144 atoms): 47 s on one shared H100.", "relaxations with a learned potential, and not DFT (144 atoms): 1 s on one shared H100.", "rev-vdW-DF2 relaxation of a slab in our DFT code, 4 runs (144 atoms): 123 to 362 s each on 16 vCPUs (AMD EPYC, Intel Xeon).", "rev-vdW-DF2 single point on a slab in our DFT code, with a search for lower electronic states, 4 runs (144 to 171 atoms): 45 to 1,797 s each on 16 vCPUs (AMD EPYC, Intel Xeon).", "a search for a fragment's poses with the learned potential PET-MAD (155 atoms): 836 s on 16 vCPUs (AMD EPYC).", "a search for a step's saddles with the learned potential PET-MAD, 3 runs (155 to 171 atoms): 745 to 3,281 s each on 16 vCPUs (AMD EPYC, Intel Xeon).", "a search for a fragment's poses among spectators with the learned potential PET-MAD (171 atoms): 1,359 s on 16 vCPUs (AMD EPYC).", "rev-vdW-DF2 search for a saddle and its ends in our DFT code, with the learned potential PET-MAD choosing the steps (171 atoms): 4,155 s on 16 vCPUs (Intel Xeon).", "r²SCAN+rVV10 single point on a slab in our DFT code, with a search for lower electronic states, 2 runs (144 to 171 atoms): 218 to 599 s each on 16 vCPUs (AMD EPYC, Intel Xeon).", "optB88-vdW single point on a slab in our DFT code, with a search for lower electronic states, 2 runs (144 to 171 atoms): 55 to 121 s each on 16 vCPUs (AMD EPYC, Intel Xeon).", "RPBE single point on a slab in our DFT code, with a search for lower electronic states, 2 runs (144 to 171 atoms): 41 to 48 s each on 16 vCPUs (AMD EPYC).", "rev-vdW-DF2 force constants of an adsorbate by finite differences in our DFT code, 5 runs (171 atoms): 1,090 to 2,586 s each on 16 vCPUs (AMD EPYC, Intel Xeon)."]}